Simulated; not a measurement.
{"formula": "Co2(SeO3)F2", "space_group": "Pnma", "property": "lattice thermal conductivity", "of": {"temperature_K": 600}, "method": {"name": "the phonons' Boltzmann equation with three-phonon, four-phonon and isotope scattering but none by spins, and wave-like tunnelling between branches, on forces from r²SCAN+U", "program": "The DFT code, phono3py 4.13 and FourPhonon 1.3, with our own scripts for the force constants", "known_error": "In our test of r²SCAN near 300 K on 7 crystals with such strongly damped phonons, it was typically a factor of 1.4 from the measured value, and mostly too low. None of those was a metal or a magnet, or held hydrogen."}, "notes": ["Those differ slightly, which adds to the error of any difference between the runs, and can by itself fail a check.", "The conductivity is a mean over directions, for the perfect lattice as it is at 0 K, whether or not that survives to this temperature.", "The force constants were fitted to the forces in 46 randomly displaced supercells, with Born charges found by perturbation theory with PBEsol+U, on the crystal as relaxed in that, with a U of 3.32 eV on Co.", "The forces are those of the antiferromagnetic state that was calculated, at 0 K. Heat that the spins carry is left out, and so is their scattering of phonons. That scattering would lower the lattice's part, above all where the spins are disordered. In our test at 300 K, MnF₂, MnO and MnTe, and NiO and Fe₂O₃ with a U, came out at 0.7 to 1.4 times their measured conductivities, but Cr₂O₃ at 3.4 times.", "The strongest bonds set the cubic forces' share, which says little of a loosely held atom.", "The carriers' medians are weighted by the heat that each mode carries, and that of the free path needn't be the product of the other two. These medians follow whichever modes still carry the heat, so more scattering can raise them.", "Branches are counted from the lowest at each wavevector.", "The phonons' mesh has 175 wavevectors, and a listed mode's share of the heat is that of all its equivalent wavevectors together. The modes nearest Γ also stand for the longer waves that the mesh misses, so their shares, and those of the lowest frequencies, depend on the mesh.", "Tunnelling between branches is in the conductivity, and is left out of the shares of the heat and of the medians.", "An element's sites are numbered in the order in which the structure lists them.", "The heat capacity and the diffusivity too are the vibrations' alone.", "Wavevectors q are in the reciprocal axes of the conventional cell.", "The remaining notes are on the crystal's structure and ground state.", "In our tests on oxides, the gap in r²SCAN with a U missed measured ones by 0.5 eV on average, and was about as often too wide as too narrow.", "r²SCAN+U can choose the wrong magnetic order, or give one to a crystal that really has none."], "caution": "Some of these results are doubtful; see the notes after them.", "structure": {"cell": {"a": 7.299, "b": 10, "c": 5.337}, "sites": [["Co", "8d", 0.0927, 0.0651, 0.2469], ["Se", "4c", 0.3162, 0.25, 0.6476], ["O", "4c", 0.164, 0.25, 0.3964], ["O", "8d", 0.0423, 0.6204, 0.0742], ["F", "8d", 0.1584, 0.5456, 0.5739]], "relaxed_in": "r²SCAN+U (U = 2.3 eV on Co)", "starting_structure": "a measured one from the Crystallography Open Database"}, "values": {"conductivity_W_per_m_K": 2.7, "conductivity_by_axis_W_per_m_K": {"a": 2.5, "b": 3.6, "c": 2.1}, "isotopically_pure_conductivity_W_per_m_K": 2.7, "conductivity_in_100_nm_grains_W_per_m_K": 2.3, "conductivity_by_axis_within_one_100_nm_grain_W_per_m_K": {"a": 2.1, "b": 3.0, "c": 1.8}, "frequency_below_which_heat_is_carried_in_100_nm_grains_cm-1": {"50%": 66, "90%": 241}, "percent_of_heat_by_the_lowest_three_branches_in_100_nm_grains": 60, "lattice_thermal_diffusivity_mm2_per_s": 0.86, "isochoric_heat_capacity_MJ_per_m3_K": 3.19, "heat_carriers": {"median_free_path_nm": 14, "median_speed_km_per_s": 2.8, "median_lifetime_ps": 4.5, "percent_of_heat_capacity_that_carries_half_the_heat": 0.66}, "frequency_below_which_heat_is_carried_cm-1": {"50%": 58, "90%": 203}, "percent_of_heat_by_frequency_cm-1": {"0 to 100": 78, "100 to 200": 11, "200 to 300": 4, "300 to 400": 1, "400 to 500": 0, "500 to 600": 0, "over 600": 5}, "percent_of_heat_by_branch": {"1": 22, "2": 26, "3": 19, "4": 4, "5": 5, "6": 1, "7 to 96": 22}, "modes_that_carry_the_most_heat": [{"branch": 2, "at": "q = (0, 1/5, 0)", "equivalent_wavevectors": 2, "frequency_cm-1": 20, "speed_km_per_s": 3.1, "lifetime_ps": 66, "percent_of_heat": 4.9}, {"branch": 2, "at": "q = (1/5, 0, 0)", "equivalent_wavevectors": 2, "frequency_cm-1": 28, "speed_km_per_s": 3.0, "lifetime_ps": 31, "percent_of_heat": 3.3}, {"branch": 3, "at": "q = (0, 1/5, 0)", "equivalent_wavevectors": 2, "frequency_cm-1": 41, "speed_km_per_s": 5.9, "lifetime_ps": 12, "percent_of_heat": 3.3}, {"branch": 3, "at": "q = (1/5, 1/5, 0)", "equivalent_wavevectors": 4, "frequency_cm-1": 59, "speed_km_per_s": 4.8, "lifetime_ps": 6.0, "percent_of_heat": 2.6}, {"branch": 3, "at": "q = (0, 0, 1/7)", "equivalent_wavevectors": 2, "frequency_cm-1": 41, "speed_km_per_s": 4.3, "lifetime_ps": 12, "percent_of_heat": 2.5}, {"branch": 3, "at": "q = (0, 1/5, 1/7)", "equivalent_wavevectors": 4, "frequency_cm-1": 56, "speed_km_per_s": 4.8, "lifetime_ps": 5.3, "percent_of_heat": 2.3}, {"branch": 1, "at": "q = (1/5, 1/5, 1/7)", "equivalent_wavevectors": 8, "frequency_cm-1": 39, "speed_km_per_s": 2.6, "lifetime_ps": 9.2, "percent_of_heat": 2.2}, {"branch": 1, "at": "q = (0, 1/5, 1/7)", "equivalent_wavevectors": 4, "frequency_cm-1": 33, "speed_km_per_s": 2.9, "lifetime_ps": 13, "percent_of_heat": 2.0}], "heat_capacity_weighted_anharmonic_linewidth_percent_of_frequency": 4.9, "cubic_forces_at_classical_thermal_displacements_percent_of_harmonic": 24, "four_phonon_percent_of_heat_carrying_phonons_scattering": 11, "tunnelling_percent_of_conductivity": 23}, "ground_state": {"method": "r²SCAN+U", "program": "dft", "energy_above_hull_meV_per_atom": 0, "magnetic_order": "antiferromagnetic"}, "notes_on_the_results": {"notes": ["The conductivity would be 10% higher without four-phonon scattering, and unchanged in the relaxation-time approximation.", "Our own correction for the longest sound waves, which phono3py's mesh samples poorly, gives 12% of the conductivity.", "The grains' walls are taken to scatter every phonon. The conductivity in grains includes 0.63 W/(m K) of tunnelling, which was calculated again with the walls' scattering added to the modes' widths. The values by axis within one grain include tunnelling.", "Tunnelling isn't calculated again for the mean values without four-phonon scattering and with one isotope of each element, but is held at 0.63 W/(m K).", "By the fitted force constants, the lowest optical mode at Γ is 75 cm⁻¹, with 57% of its kinetic energy on Co, 20% on Se, 12% on F and 11% on O (11% on O2); and the lowest mode of the waves that double the cell, at q = (0, 1/2, 0), is 47 cm⁻¹, moving the atoms mostly along c, with 45% of its kinetic energy on Co, 26% on Se, 16% on O (11% on O2) and 13% on F. A mode can be low because its atoms are heavy, so these shares needn't show which atom is held most loosely.", "At 600 K its phonons are strongly damped. Heat then also shifts their frequencies, which is left out, and can change the value by a third or more.", "A separate calculation of its harmonic spectrum, by frozen waves, found no imaginary mode at its own wavevectors."]}, "run_times": {"this_property": ["Drawing of randomly displaced supercells: 2 s on 4 vCPUs (AMD EPYC).", "r²SCAN+U single point, 47 runs (spin-polarised): from 48 s (96 atoms, 3 k-points) to 11 min (128 atoms, 4 k-points) on 16 vCPUs, summing to 1.9 h.", "r²SCAN+U single point, with its SCF unconverged, 2 runs (160 atoms, spin-polarised): 54 min (4 k-points) and 1.8 h (6 k-points) on 16 vCPUs (AMD EPYC).", "r²SCAN+U single point, 2 runs (160 atoms, spin-polarised): 87 min (6 k-points) and 89 min (4 k-points) on 32 vCPUs (AMD EPYC).", "r²SCAN+U single point (96 atoms, 3 k-points, spin-polarised): 17 min on 16 vCPUs (AMD EPYC).", "PBEsol+U single point, 2 runs (32 atoms, 36 k-points, spin-polarised): 57 to 66 s each on 4 vCPUs (AMD EPYC).", "PBEsol+U single point (32 atoms, 96 k-points, spin-polarised): 41 s on 16 vCPUs (AMD EPYC).", "PBEsol+U search for the lowest filling of the orbitals (32 atoms, 8 k-points, spin-polarised, light settings): 4.6 min on 4 vCPUs (AMD EPYC).", "PBEsol+U relaxation (32 atoms, 36 k-points, spin-polarised, 7 steps): 57 s on 16 vCPUs (AMD EPYC).", "PBEsol+U single point with band energies, 2 runs (32 atoms, 96 k-points, spin-polarised): 43 s (bands at 11 k-points) and 71 s (bands at 55 k-points) on 16 vCPUs (AMD EPYC).", "PBEsol+U DFPT permittivity and Born charges with their ground state (32 atoms, 36 k-points, spin-polarised): 20 min on 16 vCPUs (AMD EPYC).", "phono3py and FourPhonon, phonon Boltzmann transport with three-phonon scattering and randomly sampled four-phonon processes, after a fit of force constants to given forces (32 atoms, 175 three-phonon q-points): 6.8 min on 16 vCPUs (Intel Xeon).", "Together these used 180 vCPU-hours."]}}